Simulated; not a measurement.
{"material": "amorphous Y₀.₇Hf₀.₃O₁.₆₅ on monolayer MoSe₂", "family": "amorphous insulators on monolayer channels", "design": {"channel": "MoSe2", "host": "Y", "guest": "Hf", "share": 0.3, "nitrogen": 0}, "what": "one periodic stack of partly crystallised Y₀.₇Hf₀.₃O₁.₆₅ and monolayer MoSe₂, with two interfaces", "formula": "Hf13Mo12Y30H8O75Se24", "method": "A stack is periodic, with one perfect trigonal prismatic sheet of 12 formula units between the two faces of a film of the insulator. The film was melted and quenched alone by the learned potential PET-MAD, with every mass set to 25 u, and four hydrogens on each face, which extra anions balance (two H₂O in an oxide). Restraints kept it within 21 Å, the anions apart, and each hydrogen on an anion near its face. That potential, with D3's dispersion, laid the sheet on the film and set the stack's height. Then r²SCAN+rVV10 relaxed its atoms for up to about eight steps at Γ, and r²SCAN at one other k-point lined up the sheet and the film's middle by the potentials at their atoms. The insulator's edges are medians over 6 cells of the glass alone, which PET-MAD quenched and r²SCAN relaxed. They are from PBE0 with 1/ε∞ of exact exchange, in one snapshot of PET-MAD's zero-point and 300 K vibrations. The sheet is cut from the 2H crystal, as r²SCAN+rVV10 relaxes that. Its edges are the free sheet's in HSE06, each moved as spin–orbit coupling moves r²SCAN's. The code is our DFT code, but for the crystal, the spin–orbit shifts and the glass's ε∞, which are VASP's.", "check_against_measurements": {"summary": "This method failed its check, against 20 barriers for holes by photoemission on MoS₂ and WS₂ of one or more layers. A change of insulator was 1.31 eV off (root mean square), where 0.5 was allowed and predicting no change gives 1.28. The values were 1.0 eV off, and the worst, one each of TiO₂ and ZnO, 2.5 eV. Three changes of channel on silica were 0.95 eV off, against 0.57. Six conduction edges by internal photoemission were from 0.4 eV too low to 1.4 eV too high. These figures are from before hydrogen was tethered to the anions in the melt. The channel's gap, which the barrier for electrons subtracts, is unchecked, as are the density, the permittivity and the bonds.", "properties": {}}, "caveats": ["The barriers rest on the dipoles of the film's faces, which the potential and the assumed amount of hydrogen set, and the standard errors leave that out. The potential feels no long-range field, and nothing keeps a film unpolarised. So a stack's barriers are for the film's middle, between faces whose own can differ by 2 eV. An insulator that is grown on a sheet may meet it quite differently, and its screening of the sheet's gap isn't included.", "A stack has a gap if r²SCAN gives it over 0.3 eV at its one k-point. The others are averaged in, and the mean is unsound if they are the majority.", "By our own rule, a cell is partly crystallised if its cations' strongest Bragg peak is over half a perfect crystal's. Glassy ones have 0.15 to 0.4 of it, and some lie between.", "The hybrid's gaps of these glasses can miss those of real films by about 2 eV either way. Silica's is 9.9 eV against a measured 8.9 (Afanas'ev and Stesmans, 2000).", "The quick quench leaves defects in some films, such as molecules of water, or silicon with under four anions."], "this_stack": {"electron_barrier_ev": 2.939, "hole_barrier_ev": 1.157, "r2scan_gap_at_one_k_point_ev": 1.874}, "mean_of_all_stacks": {"electron_barrier_ev": 2.938, "hole_barrier_ev": 1.156, "percent_with_a_gap": 100.0}, "partly_crystallised": true, "strongest_bragg_peak_of_the_cations": 0.751, "closest_pair_across_without_hydrogen": {"atoms": "Se–O", "angstrom": 3.09}, "hydrogens_on_no_anion": 0, "oxygens_with_two_or_more_hydrogens": 0, "quench_ps": 14.1, "structure_from_learned_potential": {"lattice_angstrom": [[11.46, 0.0, 0.0], [-5.73, 9.924, 0.0], [0.0, 0.0, 22.68]], "sites_fractional": [["Mo", 0.1645, 0.652, 0.0605], ["Se", 0.8325, 0.3191, 0.988], ["Se", 0.8319, 0.3211, 0.1347], ["Mo", 0.3295, 0.9832, 0.059], ["Se", 0.998, 0.6517, 0.9868], ["Se", 0.9967, 0.6515, 0.1329], ["Mo", 0.1638, 0.1534, 0.06], ["Se", 0.8309, 0.8199, 0.9874], ["Se", 0.8319, 0.8173, 0.1329], ["Mo", 0.3315, 0.4874, 0.0605], ["Se", 0.9954, 0.1519, 0.9886], ["Se", 0.9992, 0.1531, 0.1346], ["Mo", 0.4981, 0.8198, 0.0612], ["Se", 0.1639, 0.4851, 0.9876], ["Se", 0.166, 0.4871, 0.1343], ["Mo", 0.4987, 0.3221, 0.0586], ["Se", 0.1612, 0.9842, 0.9872], ["Se", 0.165, 0.987, 0.1322], ["Mo", 0.6648, 0.6523, 0.0601], ["Se", 0.3298, 0.3209, 0.9867], ["Se", 0.3312, 0.3189, 0.1323], ["Mo", 0.8318, 0.9854, 0.0621], ["Se", 0.4982, 0.6542, 0.9875], ["Se", 0.499, 0.6536, 0.1337], ["Mo", 0.6696, 0.1541, 0.0613], ["Se", 0.3317, 0.8175, 0.9867], ["Se", 0.3305, 0.8199, 0.1336], ["Mo", 0.831, 0.4853, 0.0601], ["Se", 0.5023, 0.152, 0.9884], ["Se", 0.4974, 0.1528, 0.1285], ["Mo", 0.9965, 0.8174, 0.06], ["Se", 0.6658, 0.4876, 0.9859], ["Se", 0.6638, 0.4849, 0.1328], ["Mo", 0.998, 0.3202, 0.0617], ["Se", 0.6677, 0.9864, 0.9892], ["Se", 0.6646, 0.9865, 0.1352], ["O", 0.9204, 0.4296, 0.406], ["Hf", 0.835, 0.8344, 0.785], ["O", 0.2389, 0.675, 0.6041], ["O", 0.1292, 0.4139, 0.6394], ["Hf", 0.0962, 0.4857, 0.5625], ["Y", 0.6864, 0.2457, 0.4382], ["Y", 0.6434, 0.8414, 0.6886], ["Hf", 0.9641, 0.1119, 0.6932], ["O", 0.4863, 0.1761, 0.261], ["O", 0.826, 0.172, 0.2746], ["O", 0.2824, 0.3959, 0.4108], ["O", 0.441, 0.1291, 0.4698], ["O", 0.9982, 0.586, 0.5234], ["Y", 0.8595, 0.1365, 0.8278], ["O", 0.0041, 0.9119, 0.5288], ["Y", 0.6874, 0.935, 0.4266], ["O", 0.3718, 0.5176, 0.8297], ["O", 0.4406, 0.326, 0.545], ["Y", 0.262, 0.0448, 0.2961], ["Y", 0.4173, 0.7193, 0.801], ["O", 0.3761, 0.9239, 0.3173], ["O", 0.9171, 0.6915, 0.6095], ["O", 0.0049, 0.2617, 0.7534], ["O", 0.1414, 0.8314, 0.2578], ["Y", 0.2325, 0.7045, 0.2916], ["Y", 0.3639, 0.2651, 0.444], ["Y", 0.1242, 0.0511, 0.836], ["O", 0.9117, 0.7034, 0.4272], ["O", 0.8259, 0.1916, 0.6677], ["O", 0.273, 0.0212, 0.7773], ["O", 0.8125, 0.781, 0.6915], ["O", 0.9799, 0.6025, 0.7281], ["O", 0.9926, 0.8191, 0.8185], ["Y", 0.6028, 0.0639, 0.3037], ["Y", 0.3903, 0.9023, 0.6595], ["O", 0.0329, 0.0139, 0.745], ["O", 0.437, 0.4861, 0.6739], ["Y", 0.355, 0.9261, 0.4206], ["O", 0.7109, 0.2874, 0.3348], ["Y", 0.7895, 0.1225, 0.5644], ["Y", 0.2638, 0.1107, 0.693], ["Hf", 0.0439, 0.9309, 0.4397], ["O", 0.5915, 0.691, 0.4092], ["O", 0.7433, 0.5901, 0.7737], ["O", 0.5551, 0.3543, 0.8276], ["O", 0.1391, 0.1432, 0.4658], ["Hf", 0.8218, 0.6057, 0.6894], ["O", 0.201, 0.9909, 0.3862], ["O", 0.8945, 0.0195, 0.6121], ["Y", 0.1035, 0.1284, 0.5637], ["O", 0.6142, 0.7281, 0.7766], ["O", 0.5135, 0.9907, 0.7384], ["O", 0.1322, 0.1359, 0.28], ["O", 0.364, 0.6122, 0.3179], ["O", 0.2548, 0.0683, 0.585], ["O", 0.7535, 0.3771, 0.7147], ["O", 0.4533, 0.8095, 0.4592], ["O", 0.3653, 0.5488, 0.5673], ["O", 0.9273, 0.3781, 0.8475], ["O", 0.4887, 0.1475, 0.6552], ["Y", 0.7907, 0.4787, 0.5618], ["O", 0.5826, 0.0507, 0.3988], ["O", 0.0912, 0.2259, 0.8562], ["Hf", 0.9153, 0.3516, 0.3199], ["O", 0.0373, 0.2804, 0.3469], ["O", 0.2098, 0.696, 0.386], ["O", 0.9037, 0.959, 0.3976], ["O", 0.471, 0.4662, 0.2631], ["O", 0.8795, 0.963, 0.8521], ["O", 0.0232, 0.2778, 0.5418], ["O", 0.5628, 0.9181, 0.8544], ["O", 0.3755, 0.2559, 0.3468], ["O", 0.4226, 0.741, 0.6996], ["Y", 0.5153, 0.4934, 0.7706], ["O", 0.2978, 0.2856, 0.7635], ["O", 0.2122, 0.5227, 0.7429], ["Y", 0.7655, 0.4134, 0.8093], ["Y", 0.133, 0.8213, 0.5724], ["Y", 0.5994, 0.7007, 0.3068], ["O", 0.1942, 0.8832, 0.6724], ["Hf", 0.6567, 0.1704, 0.704], ["Hf", 0.1975, 0.3645, 0.7962], ["Y", 0.811, 0.8054, 0.577], ["O", 0.391, 0.9401, 0.5615], ["O", 0.6019, 0.7164, 0.6082], ["Y", 0.2551, 0.3472, 0.3149], ["Hf", 0.4526, 0.1428, 0.5606], ["O", 0.7056, 0.9108, 0.5219], ["Y", 0.0492, 0.2878, 0.445], ["O", 0.2927, 0.8056, 0.8193], ["O", 0.6983, 0.589, 0.3358], ["O", 0.6034, 0.9699, 0.6245], ["Y", 0.9832, 0.4177, 0.6999], ["O", 0.6073, 0.4032, 0.4228], ["Y", 0.4898, 0.7992, 0.5518], ["Y", 0.5821, 0.3746, 0.3177], ["O", 0.3405, 0.1286, 0.8767], ["Hf", 0.5159, 0.507, 0.5878], ["Y", 0.3468, 0.6113, 0.4163], ["Hf", 0.7063, 0.6061, 0.4252], ["Hf", 0.31, 0.5585, 0.6598], ["Hf", 0.0457, 0.6229, 0.4389], ["O", 0.691, 0.193, 0.7959], ["O", 0.9256, 0.4337, 0.6093], ["Y", 0.4457, 0.0243, 0.8247], ["O", 0.8125, 0.8347, 0.2651], ["O", 0.1582, 0.8251, 0.4738], ["O", 0.6666, 0.9142, 0.325], ["O", 0.04, 0.5133, 0.2781], ["O", 0.6707, 0.2479, 0.5418], ["Y", 0.9134, 0.0457, 0.3047], ["Y", 0.1355, 0.7979, 0.7648], ["O", 0.1448, 0.1878, 0.6551], ["O", 0.7968, 0.9924, 0.7476], ["O", 0.6844, 0.5983, 0.5203], ["O", 0.8185, 0.1582, 0.4602], ["O", 0.6659, 0.4917, 0.6337], ["O", 0.1523, 0.5143, 0.4727], ["H", 0.0606, 0.787, 0.2347], ["H", 0.4638, 0.459, 0.2208], ["H", 0.497, 0.1837, 0.2186], ["H", 0.8592, 0.7848, 0.262], ["H", 0.9913, 0.4283, 0.878], ["H", 0.3617, 0.167, 0.9155], ["H", 0.5782, 0.896, 0.8935], ["H", 0.4718, 0.2818, 0.8451]]}, "structure_after_r2scan": {"lattice_angstrom": [[11.46, 0.0, 0.0], [-5.73, 9.924, 0.0], [0.0, 0.0, 22.68]], "sites_fractional": [["Mo", 0.1839, 0.624, 0.0601], ["Se", 0.8532, 0.2905, 0.9858], ["Se", 0.8521, 0.2921, 0.1331], ["Mo", 0.3498, 0.9565, 0.0581], ["Se", 0.0184, 0.6241, 0.9857], ["Se", 0.0162, 0.6237, 0.1327], ["Mo", 0.1841, 0.1254, 0.0591], ["Se", 0.8515, 0.7918, 0.9854], ["Se", 0.8525, 0.7894, 0.1326], ["Mo", 0.3517, 0.461, 0.0601], ["Se", 0.0161, 0.1231, 0.9865], ["Se", 0.0181, 0.124, 0.1336], ["Mo", 0.5182, 0.7932, 0.0597], ["Se", 0.1843, 0.4583, 0.9863], ["Se", 0.1845, 0.458, 0.134], ["Mo", 0.5185, 0.2924, 0.0581], ["Se", 0.1817, 0.9568, 0.9856], ["Se", 0.1852, 0.9595, 0.1317], ["Mo", 0.6856, 0.6251, 0.059], ["Se", 0.3504, 0.2964, 0.987], ["Se", 0.3517, 0.2916, 0.1321], ["Mo", 0.8518, 0.9567, 0.0604], ["Se", 0.5185, 0.627, 0.986], ["Se", 0.5206, 0.6283, 0.1325], ["Mo", 0.6882, 0.1247, 0.0592], ["Se", 0.3498, 0.789, 0.9859], ["Se", 0.3502, 0.7921, 0.1332], ["Mo", 0.8512, 0.4571, 0.0588], ["Se", 0.5212, 0.1237, 0.9857], ["Se", 0.5189, 0.1232, 0.1292], ["Mo", 0.0175, 0.7906, 0.059], ["Se", 0.6856, 0.4589, 0.985], ["Se", 0.6843, 0.4571, 0.1322], ["Mo", 0.0186, 0.2911, 0.0601], ["Se", 0.6873, 0.9574, 0.9867], ["Se", 0.6858, 0.9587, 0.1337], ["O", 0.9129, 0.4387, 0.4063], ["Hf", 0.8314, 0.8528, 0.7882], ["O", 0.2317, 0.6812, 0.6047], ["O", 0.1223, 0.4209, 0.6399], ["Hf", 0.0898, 0.4939, 0.5629], ["Y", 0.6799, 0.2542, 0.4389], ["Y", 0.6372, 0.8496, 0.6904], ["Hf", 0.9609, 0.1229, 0.6927], ["O", 0.4785, 0.1872, 0.2588], ["O", 0.8191, 0.1806, 0.2751], ["O", 0.2762, 0.4038, 0.4111], ["O", 0.435, 0.1366, 0.4703], ["O", 0.9937, 0.5968, 0.5244], ["Y", 0.8608, 0.1546, 0.8262], ["O", 0.9985, 0.9199, 0.5288], ["Y", 0.6815, 0.9447, 0.4278], ["O", 0.3666, 0.5228, 0.8312], ["O", 0.4362, 0.3342, 0.5457], ["Y", 0.2554, 0.053, 0.2967], ["Y", 0.4037, 0.72, 0.7997], ["O", 0.3708, 0.9331, 0.3169], ["O", 0.91, 0.7, 0.6097], ["O", 0.0039, 0.2736, 0.753], ["O", 0.1308, 0.8358, 0.2603], ["Y", 0.227, 0.7128, 0.2936], ["Y", 0.3586, 0.2733, 0.445], ["Y", 0.1372, 0.0719, 0.8332], ["O", 0.9058, 0.7109, 0.4275], ["O", 0.828, 0.2029, 0.6674], ["O", 0.2733, 0.0312, 0.7758], ["O", 0.8081, 0.7924, 0.6934], ["O", 0.9707, 0.6113, 0.7288], ["O", 0.9911, 0.8407, 0.8223], ["Y", 0.5959, 0.073, 0.3048], ["Y", 0.3807, 0.9059, 0.6606], ["O", 0.0241, 0.0251, 0.7483], ["O", 0.4303, 0.4921, 0.6747], ["Y", 0.3494, 0.934, 0.4212], ["O", 0.7032, 0.2953, 0.3353], ["Y", 0.7871, 0.1342, 0.5652], ["Y", 0.265, 0.1202, 0.6912], ["Hf", 0.0384, 0.9386, 0.4399], ["O", 0.5853, 0.6992, 0.4098], ["O", 0.7345, 0.5932, 0.7739], ["O", 0.5481, 0.3615, 0.8284], ["O", 0.1337, 0.1505, 0.4657], ["Hf", 0.8146, 0.6181, 0.6898], ["O", 0.1949, 0.9974, 0.3861], ["O", 0.892, 0.0291, 0.612], ["Y", 0.0995, 0.1365, 0.5641], ["O", 0.6074, 0.7377, 0.7779], ["O", 0.5102, 0.9903, 0.7385], ["O", 0.1244, 0.1426, 0.2804], ["O", 0.3589, 0.6225, 0.319], ["O", 0.2508, 0.0763, 0.5847], ["O", 0.7466, 0.3759, 0.7138], ["O", 0.4484, 0.8179, 0.4602], ["O", 0.3614, 0.5582, 0.5672], ["O", 0.9229, 0.3919, 0.8447], ["O", 0.4819, 0.1521, 0.6562], ["Y", 0.7852, 0.4879, 0.5625], ["O", 0.5761, 0.0591, 0.3994], ["O", 0.0854, 0.2349, 0.8571], ["Hf", 0.9092, 0.3598, 0.321], ["O", 0.0293, 0.2866, 0.3478], ["O", 0.205, 0.7054, 0.387], ["O", 0.8964, 0.9645, 0.3977], ["O", 0.461, 0.4724, 0.2643], ["O", 0.8484, 0.9682, 0.8558], ["O", 0.02, 0.2863, 0.5423], ["O", 0.525, 0.898, 0.8647], ["O", 0.3684, 0.2619, 0.3475], ["O", 0.4164, 0.7466, 0.698], ["Y", 0.5105, 0.5022, 0.7717], ["O", 0.2881, 0.2847, 0.7676], ["O", 0.2108, 0.5318, 0.7439], ["Y", 0.7553, 0.4165, 0.8069], ["Y", 0.1256, 0.8282, 0.5723], ["Y", 0.5925, 0.7107, 0.3085], ["O", 0.1863, 0.8919, 0.6726], ["Hf", 0.6514, 0.1689, 0.7025], ["Hf", 0.1932, 0.3726, 0.7967], ["Y", 0.8055, 0.8161, 0.5773], ["O", 0.3869, 0.947, 0.5627], ["O", 0.597, 0.726, 0.6091], ["Y", 0.2474, 0.3532, 0.3161], ["Hf", 0.4478, 0.1493, 0.5607], ["O", 0.6995, 0.922, 0.5234], ["Y", 0.0443, 0.2949, 0.4458], ["O", 0.2814, 0.8098, 0.8156], ["O", 0.6929, 0.5988, 0.3358], ["O", 0.6027, 0.9871, 0.6281], ["Y", 0.9755, 0.4264, 0.6999], ["O", 0.6005, 0.4125, 0.423], ["Y", 0.4855, 0.8097, 0.553], ["Y", 0.5752, 0.3833, 0.3182], ["O", 0.3436, 0.1267, 0.8781], ["Hf", 0.5114, 0.516, 0.5883], ["Y", 0.3409, 0.6195, 0.4177], ["Hf", 0.7004, 0.6147, 0.4256], ["Hf", 0.3036, 0.5647, 0.6594], ["Hf", 0.0399, 0.6312, 0.4399], ["O", 0.6839, 0.1938, 0.7969], ["O", 0.9179, 0.4391, 0.6086], ["Y", 0.4426, 0.0245, 0.8238], ["O", 0.8, 0.8455, 0.2607], ["O", 0.1526, 0.8336, 0.474], ["O", 0.6609, 0.9243, 0.3263], ["O", 0.035, 0.5198, 0.2787], ["O", 0.6648, 0.2562, 0.5423], ["Y", 0.905, 0.0534, 0.3054], ["Y", 0.1239, 0.8077, 0.7652], ["O", 0.1422, 0.1959, 0.6556], ["O", 0.7924, 0.0061, 0.7474], ["O", 0.6783, 0.6073, 0.5207], ["O", 0.8136, 0.1678, 0.4604], ["O", 0.6604, 0.5012, 0.6346], ["O", 0.1453, 0.5221, 0.473], ["H", 0.0416, 0.7869, 0.2439], ["H", 0.454, 0.4663, 0.2219], ["H", 0.4911, 0.1929, 0.2167], ["H", 0.8462, 0.7953, 0.2563], ["H", 0.9982, 0.4533, 0.8686], ["H", 0.3726, 0.1688, 0.916], ["H", 0.6085, 0.9049, 0.8777], ["H", 0.4663, 0.2844, 0.8439]]}, "definitions": "The barrier for holes is the channel's valence edge less the insulator's, and that for electrons is the insulator's conduction edge less the channel's. By our own rule, the glass's valence edge passes over one filled level for every 20 anions, which in oxides usually puts it 0.2 to 0.7 eV under the highest, and with nitrogen can put it further. Its conduction edge passes over up to as many empty levels that are spread over fewer than ten atoms.", "run_times": ["r²SCAN and HSE06 on the channel in our DFT code, 2 runs (3 to 12 atoms): 10 to 58 s each on 16 vCPUs (AMD EPYC).", "melt, quench and vibrations of the glass with PET-MAD, 6 runs (98 atoms): 1,055 to 2,148 s each on 4 vCPUs (AMD EPYC, Intel Xeon).", "r²SCAN relaxation of the glass in our DFT code, 6 runs (98 atoms): 150 to 453 s each on 16 vCPUs (AMD EPYC, Intel Xeon).", "levels of the glass in our DFT code, once with HSE06 and twice with dielectric-dependent PBE0, 6 runs (98 atoms): 297 to 705 s each on 16 vCPUs (AMD EPYC, Intel Xeon).", "melt and quench of the film with PET-MAD, 16 runs (126 atoms): 687 to 2,467 s each on 4 vCPUs (AMD EPYC, Intel Xeon).", "relaxation of the sheet on the film with PET-MAD and D3, 16 runs (162 atoms): 299 to 613 s each on 4 vCPUs (AMD EPYC, Intel Xeon).", "r²SCAN+rVV10 relaxation of the stack in our DFT code, 16 runs (162 atoms): 86 to 252 s each on 16 vCPUs (AMD EPYC, Intel Xeon)."]}